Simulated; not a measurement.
{"property": "cleavage", "host": "FePd", "host_structure": "L1₀", "plane": "(0 0 1)", "series": ["The cleavage of L1₀ FePd", "The cleavage of L1₀ crystals on (0 0 1)"], "definition": "The work of separation is the energy to part the crystal at a cut, per unit area, and so is the sum of the two new faces' energies. The rigid one moves the two sides apart with no atom relaxed, and the traction is its slope with the opening. The cut is the one with the lowest relaxed work that was found in the plane's own cell, and the lowest work also counts any wider cell that was searched. Griffith's toughness is the stress intensity at which a sharp mode-I crack on this plane releases the lowest work, by anisotropic elasticity in plane strain. It is given as a range over the directions of the crack's front. It leaves out lattice trapping and plastic flow, so a ductile metal's real toughness is far higher. The z axis is the plane's normal, so a slab's upper face is (0 0 1).", "method": "PBEsol in VASP 6.6.1 (a patched build), on 10 atoms that are 18.6 Å thick, in a cell of 2.67 × 2.67 Å, with about 12.5 Å of vacuum once they're apart. The learned potential PET-OMat ranked 1 cut of the plane's own cell, and searched the lowest for other forms, in 58 relaxations from shakes and bursts of heat. It searched 2 doubled cells and the 2×2 one likewise, for reconstructions and stepped cuts, in 468 more. PBEsol then relaxed the starts that are listed, and every value and structure here is DFT's. No atom was added or removed, and a reconstruction of a longer period would be missed. Proposed forms in which a layer peels off were left out, since in a metastable crystal they begin another phase. So were clean faces on which the search's heat or hard shakes had put an atom on another element's site, or sunk one metal below another, which takes diffusion. The slab's middle, with 2 of its atoms, was held as in the crystal. The rest was relaxed on 121 k-points, and the energy is on 324 k-points, with Methfessel–Paxton smearing of 0.2 eV and, where its faces differ, a dipole correction. A relaxation had that only if the slab has a gap and its two vacuum levels differ by over 1 eV. The closed cell has the same points in the plane, and its cut was opened by lengthening its third vector, with fewer points along that as it opens, which can move the curve's tail by up to 3% of the work. All values are from plane waves to 600 eV and the PAW datasets Fe_sv_GW and Pd_sv_GW. Stresses were corrected for the basis's Pulay stress. The runs had collinear spin, from a ferromagnetic start. r²SCAN, RPBE and r²SCAN+rVV10 repeated the key energies, and the traction at PBEsol's peak, as single points on its structures, strained to their own lattices, but for r²SCAN+rVV10, which is on r²SCAN's. The other functionals had the starting moments of PBEsol's magnetic states, and tried no others. Bader's charges are from critic2. Neighbours are listed out to 3.23 Å, or to 1.22 times the nearest one's distance if that is more, and gaps are those on the k-mesh. There is no spin–orbit coupling, zero-point motion or temperature.", "known_errors": "The main method missed its check against published measurements, most of them taken from abstracts or at second hand: Griffith's toughness was off by 64% (1.3 MPa√m) at the median of 12 measured planes of metallic crystals, and too low in 9, as plastic flow adds to the real one, and the order was right in 60% of the pairs whose measurements differ by over 30%. The plane of lowest toughness was one that is seen to cleave most readily in 36 of 47 crystals. In a sample of planes, a finer k-mesh or a thicker slab moved the work by under 1%, but by 3% where a face reconstructs deeply. Single points in a second code, our DFT code, on the same structures gave most works within 2%, and all within about 4%. With dispersion a slab still attracts its images: twice the vacuum raised such functionals' works by up to 0.013 J/m², which is 3% of a layered crystal's. A harder search of the wider cells was then added wherever a wider form competes, except in metallic elements, but such a plane may have a still lower one. The traction is that of the cut of the lowest rigid work, and on the learned potential another cut's peak is over 10% lower in 4% of planes. r²SCAN overstates ferromagnetic metals' moments, so PBEsol is the main method here.", "rigid_work_of_separation_J_per_m2": {"PBEsol": 4.67, "r2SCAN": 4.17, "RPBE": 3.39, "r2SCAN+rVV10": 4.82}, "relaxed_work_of_separation_J_per_m2": {"PBEsol": 4.61, "r2SCAN": 4.12, "RPBE": 3.34, "r2SCAN+rVV10": 4.76}, "agreement_on_the_lowest_work": "The methods span 1.42 J/m², or 34% of their mean size.", "peak_traction_GPa": {"PBEsol": 30.6, "r2SCAN": 27.3, "RPBE": 23.3, "r2SCAN+rVV10": 29.2}, "agreement_on_the_traction": "The methods span 7.3 GPa, or 26% of their mean size.", "opening_at_the_peak_PBEsol_ang": 0.6, "Griffith_toughness_PBEsol_MPa_sqrt_m": [1.09, 1.12], "stiffness_along_the_normal_PBEsol_GPa": 297, "cut": {"bonds_broken_in_the_cell": "4 Fe–Pd of 2.65 Å", "outermost_atoms": "1 Fe on the upper face and 1 Pd on the lower", "gap_between_its_atomic_planes_ang": 1.86, "bonds_broken_per_nm2": 56.2, "rigid_work_per_broken_bond_PBEsol_eV": 0.52}, "perfect_crystal_PBEsol": {"space_group": "P4/mmm (123)", "conventional_cell_to_which_the_indices_refer": {"a_ang": 3.772, "c_ang": 3.716}, "atoms": [{"element": "Pd", "neighbours_ang": "8 Fe at 2.647, 4 Pd at 2.667", "bader_charge_e": -0.47, "moment_muB": 0.39}, {"element": "Fe", "neighbours_ang": "8 Pd at 2.647, 4 Fe at 2.667", "bader_charge_e": 0.47, "moment_muB": 2.87}]}, "rigid_opening_PBEsol": {"columns": ["opening_ang", "energy_J_per_m2", "traction_GPa", "largest_moment_muB"], "rows": ["0 | 0.0 | 0.06 | 2.87", "0.15 | 0.13 | 15.4 | 2.91", "0.3 | 0.438 | 24.6 | 2.93", "0.45 | 0.847 | 29.2 | 2.95", "0.6 | 1.3 | 30.6 | 2.97", "0.8 | 1.905 | 29.2 | 2.98", "1.05 | 2.585 | 24.8 | 2.99", "1.4 | 3.33 | 17.7 | 2.99", "1.9 | 4.004 | 9.77 | 2.99", "2.6 | 4.451 | 3.67 | 2.98", "3.6 | 4.629 | 0.64 | 2.97", "apart | 4.669 | – | 2.97"]}, "starts_on_the_coarser_mesh_PBEsol": [{"start": "the rigid cut", "work_J_per_m2": 4.61, "ended": "as the one given"}, {"start": "a shake of the best", "work_J_per_m2": 4.61}], "relaxed_slab_PBEsol": {"work_function_eV": {"upper_face": 4.53, "lower_face": 4.84}, "moment_muB_per_cell": 16.45, "outermost_atoms_of_the_upper_face": [{"element": "Fe", "depth_ang": 0.0, "moved_outwards_ang": -0.03, "moved_sideways_ang": 0.0, "neighbours_ang": "4 Pd at 2.621, 4 Fe at 2.667", "bader_charge_e": 0.25, "moment_muB": 2.96}, {"element": "Pd", "depth_ang": 1.82, "moved_outwards_ang": 0.01, "moved_sideways_ang": 0.0, "neighbours_ang": "4 Fe at 2.621, 4 Fe at 2.654, 4 Pd at 2.667", "bader_charge_e": -0.48, "moment_muB": 0.39}], "outermost_atoms_of_the_lower_face": [{"element": "Pd", "depth_ang": 0.0, "moved_outwards_ang": -0.07, "moved_sideways_ang": 0.0, "neighbours_ang": "4 Fe at 2.594, 4 Pd at 2.667", "bader_charge_e": -0.3, "moment_muB": 0.32}, {"element": "Fe", "depth_ang": 1.78, "moved_outwards_ang": 0.01, "moved_sideways_ang": 0.0, "neighbours_ang": "4 Pd at 2.594, 4 Pd at 2.654, 4 Fe at 2.667", "bader_charge_e": 0.53, "moment_muB": 2.94}], "structure": {"cell_ang": [[2.667, 0.0, 0.0], [0.0, 2.667, 0.0], [0.0, 0.0, 29.2]], "atoms_ang": ["Pd -1.333 -1.333 6.320", "Fe 0.000 0.000 8.101", "Pd -1.333 -1.333 9.968", "Fe 0.000 0.000 11.820", "Pd -1.333 -1.333 13.682", "Fe 0.000 0.000 15.540", "Pd -1.333 -1.333 17.397", "Fe 0.000 0.000 19.252", "Pd -1.333 -1.333 21.120", "Fe 0.000 0.000 22.940"]}}, "run_times": ["PBEsol relaxation of the crystal, in VASP (2 atoms): 365 s on 16 vCPUs (AMD EPYC).", "a search of cuts and their faces on the learned potential PET-OMat (10 atoms): 68 s on 16 vCPUs (Intel Xeon).", "PBEsol relaxation of a slab, in VASP (10 atoms): 454 s on 16 vCPUs (AMD EPYC).", "PBEsol relaxation of a slab, from a shake, in VASP (10 atoms): 2,408 s on 16 vCPUs (AMD EPYC).", "PBEsol single point of the closed cell, in VASP (10 atoms): 886 s on 16 vCPUs (AMD EPYC).", "PBEsol single point of a slab, in VASP, 2 runs (10 atoms): 678 to 746 s each on 16 vCPUs (AMD EPYC).", "PBEsol single point of a partly opened cut, in VASP, 10 runs (10 atoms): 485 to 726 s each on 16 vCPUs (AMD EPYC, Intel Xeon).", "r²SCAN relaxation of the crystal, in VASP (2 atoms): 418 s on 16 vCPUs (AMD EPYC).", "r²SCAN single point of the closed cell, in VASP (10 atoms): 1,119 s on 16 vCPUs (Intel Xeon).", "r²SCAN single point of a slab, in VASP, 2 runs (10 atoms): 1,468 to 1,770 s each on 16 vCPUs (AMD EPYC, Intel Xeon).", "r²SCAN single point of a partly opened cut, in VASP (10 atoms): 1,087 s on 16 vCPUs (AMD EPYC).", "RPBE relaxation of the crystal, in VASP (2 atoms): 191 s on 16 vCPUs (AMD EPYC).", "RPBE single point of the closed cell, in VASP (10 atoms): 688 s on 16 vCPUs (AMD EPYC).", "RPBE single point of a slab, in VASP, 2 runs (10 atoms): 914 to 1,131 s each on 16 vCPUs (AMD EPYC).", "RPBE single point of a partly opened cut, in VASP (10 atoms): 975 s on 16 vCPUs (AMD EPYC).", "r²SCAN+rVV10 single point of the closed cell, in VASP (10 atoms): 1,023 s on 16 vCPUs (AMD EPYC).", "r²SCAN+rVV10 single point of a slab, in VASP, 2 runs (10 atoms): 1,449 to 2,046 s each on 16 vCPUs (AMD EPYC, Intel Xeon).", "r²SCAN+rVV10 single point of a partly opened cut, in VASP (10 atoms): 1,619 s on 16 vCPUs (AMD EPYC).", "a search of faces in a wider cell on the learned potential PET-OMat, 3 runs (20 to 40 atoms): 186 to 537 s each on 16 vCPUs (AMD EPYC, Intel Xeon).", "PBEsol phonons and stiffness of the unstrained crystal, in VASP (32 atoms): 7,062 s on 32 vCPUs (AMD EPYC)."]}